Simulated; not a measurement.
{"formula": "HoRh2Ge2", "space_group": "I4/mmm", "property": "optical response and colour of a metal", "method": {"name": "r²SCAN", "program": "our DFT code", "known_error": "In our tests on 21 metals, its reflectance near 633 nm missed the measured one by 4 percentage points in the median, but by 19 to 28 in copper, TiN and AuAl₂, and in an earlier test by 38 in VN."}, "notes": ["The spectrum is that of independent particles, without local fields or spin–orbit coupling. The free electrons' damping isn't calculated, but taken as 0.1 eV. The transitions between bands are smeared by 0.1 eV, and their lifetimes, which would smooth peaks and dips, are left out.", "A reflectance is a flat surface's at normal incidence, and the colour is that of its mirror reflection in daylight. They and ε are means over polarisations. The film is free-standing and has that mean ε, and the sunlight is AM1.5G. The sphere is far smaller than the wavelength, and a value for a range is a mean over photon energy.", "The 4f electrons of Ho are held in the core, so every transition from or to them is missing.", "The lowest plasmon is taken as the first energy at which ε₁ rises through zero with an ε₂ under 2, or under 5 if that zero is sharp. The strongest peak of energy loss can lie far higher. Over 8 eV ε₁ often grazes zero, so the plasmon can be many eV wide, and another zero could have counted. Its energy hasn't been tested against measurement.", "The remaining notes are on the crystal's structure and ground state.", "Ho is calculated as trivalent, with its 4f electrons held in the core, so their moment and levels are left out. Its PAW file is pslibrary's, regenerated with an added f projector that was set by agreement with VASP."], "values": {"unscreened_plasma_energy_of_free_electrons_eV": 4.18, "least_unscreened_plasma_energy_over_polarisations_eV": 3.48, "polarisation_of_plasmon_and_onset": "along c", "lowest_plasmon_eV": 15.39, "interband_onset_eV": null, "reflectance_percent": {"450 nm": 44, "550 nm": 51, "633 nm": 53, "650 nm": 54}, "permittivity_at_633_nm": {"ε1": -0.61, "ε2": 16}, "interband_ε2": {"0.5 eV": 47, "0.75 eV": 39, "1 eV": 31, "1.25 eV": 23, "1.5 eV": 20, "2 eV": 16, "3 eV": 9.5, "5 eV": 8.0}, "plasmonic_quality_−ε1/ε2_at_633_nm": 0.04, "colour_CIELAB": {"L*": 76, "a*": 1, "b*": 7, "C*": 7}, "sunlight_absorbed_by_an_opaque_piece_percent": 44, "daylight_through_a_10_nm_film_percent": 30, "width_of_hyperbolic_range_eV": 0.0, "absorption_of_a_small_sphere_in_water_um2_per_um3": {"400 to 700 nm": 20, "700 to 1350 nm": 5.3}, "mean_interband_ε2_from_800_to_2500_nm": 31}, "structure": {"cell": {"a": 4.097, "c": 10.261}, "sites": [["Ho", "2a", 0, 0, 0], ["Rh", "4d", 0, 0.5, 0.25], ["Ge", "4e", 0, 0, 0.3786]], "relaxed_in": "r²SCAN", "starting_structure": "a calculated one from the Materials Project"}, "ground_state": {"method": "r²SCAN", "program": "our DFT code", "energy_above_hull_meV_per_atom": 0, "magnetic_order_without_4f_moments": "none"}, "notes_on_the_results": {"notes": ["The free electrons' plasma energy is 4.18 eV (3.5 across c and 5.3 along c). The plasmon is given for light polarised along c, where the crystal conducts best. That polarisation's ε₁ first rises through zero at 2.51 eV, but with an ε₂ of 6.5 that is too damped to count as a plasmon. The lowest zero that is sharp, or has little loss, is the plasmon at 15.39 eV.", "For light polarised along c, the ε₂ of the transitions between bands is already over 1 at 0.3 eV, the lowest energy that is looked at, so no onset is given. A clear window, in which it stays under 1 just above the plasmon, is looked for only where the plasmon lies under 5 eV.", "At 633 nm, by axis, ε is 1.9 + 20i across c and −5.6 + 9.8i along c. Depending on the polarisation, it reflects 52% across c and 57% along c, a contrast of 5 points.", "The absorption of a small sphere of it in water has no strong, clear peak between 0.5 and 5 eV, but rises to 45 μm² per μm³ by 5 eV. The sphere's plasmon needs ε₁ near −3.5 and a small ε₂.", "From 0.61 eV to 2.35 eV, ε₁ is negative for one polarisation and positive for another, and that is the widest of several such stretches. But to count as hyperbolic it has to be larger in size than ε₂ in both, and no such range is 0.05 eV wide. Within that stretch it comes nearest at 0.92 eV, where ε is 15 + 30i across c and −52 + 38i along c."]}, "run_times": {"this_property": ["Our DFT code, r²SCAN single point with independent-particle optics (5 atoms, 864 k-points, 42 empty bands): 6.8 min on 4 vCPUs (AMD EPYC)."]}}